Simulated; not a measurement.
{"formula": "K3Nb3Si2O13", "space_group": "P-62c", "property": "spin–orbit splittings at the band edges", "method": {"name": "r²SCAN with spin–orbit coupling", "program": "dft", "known_error": "In our tests on 11 semiconductors with no atom heavier than tellurium, r²SCAN's split-off energies were typically 5% under the measured ones (in Carrier and Wei, arXiv:cond-mat/0403409), while its gaps are usually too narrow, and its spin splittings have had only one test against measurement (Sakano et al., arXiv:1205.3005)."}, "notes": ["The bands, and so the gap, were made self-consistent with spin–orbit coupling, with no atom moved.", "The remaining notes are on the crystal's structure and ground state.", "A real form can lie above another if it is made at high pressure or temperature. DFT can also misrank two forms, as r²SCAN puts rutile above anatase, and hcp Co above bcc.", "The gap in r²SCAN is typically 20 to 30% too narrow, by our tests."], "caution": "Some of these results are doubtful; see the notes after them.", "structure": {"cell": {"a": 9.117, "c": 7.828}, "sites": [["K", "6h", 0.4143, 0.0284, 0.25], ["Nb", "6g", 0.7622, 0, 0], ["Si", "4f", "1/3", "2/3", 0.0427], ["O", "2c", "1/3", "2/3", 0.25], ["O", "6g", 0.1758, 0, 0], ["O", "6h", 0.0148, 0.7544, 0.25], ["O", "12i", 0.1809, 0.6937, 0.5221]], "relaxed_in": "r²SCAN", "starting_structure": "a measured one from the Crystallography Open Database"}, "values": {"r²SCAN_gap_without_the_coupling_eV": 2.76, "r²SCAN_gap_with_the_coupling_eV": 2.75, "valence_top_at": "Γ", "conduction_bottom_at": "Γ", "valence_spin_splitting_meV": 0, "valence_spin_splitting_coefficient_α_eV_Å": "under 0.05", "conduction_spin_splitting_meV": 0, "conduction_spin_splitting_coefficient_α_eV_Å": "under 0.05"}, "ground_state": {"method": "r²SCAN", "program": "dft", "energy_above_hull_meV_per_atom": 7, "magnetic_order": "none"}, "notes_on_the_results": {"notes": ["Without the coupling, the valence edge at Γ has three levels within 256 meV. With it, the second pair of levels there lies 7.9 meV lower than the first, and the third 259 meV lower. The closest fit to one threefold level has a split-off energy of 12 meV. That doesn't count as a value, since unrelated levels can fit so small an energy by chance.", "Without the coupling, the conduction edge at Γ has three levels within 238 meV. With it, the second pair of levels there lies 203 meV higher than the first, and the third 275 meV higher. The closest fit to one threefold level has a split-off energy of 92 meV, with the reverse of the coupling's sign in p orbitals. That doesn't count as a value, since unrelated levels can fit an energy so far under their spread by chance.", "Spins at the valence edge: the band's two branches lie within 1 meV of each other. Near Γ they have no splitting that is linear in k, or one with a coefficient under 0.05 eV Å.", "Spins at the conduction edge: the band's two branches lie within 1 meV of each other. Near Γ they have no splitting that is linear in k, or one with a coefficient under 0.05 eV Å.", "The remaining notes are on the crystal's structure and ground state.", "The crystal lies 7 meV per atom above another structure of this formula, one built by analogy with a form of K₃U₃Si₂O₁₃, in space group P31c."]}, "run_times": {"this_property": ["r²SCAN+SOC single point with band energies (42 atoms, 3×3×3 k-mesh, with a search for the band edges over many further k-points): 2.2 min on 16 vCPUs (AMD EPYC)."]}}